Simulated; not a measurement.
{"formula": "V2O5", "space_group": "P2_1/m", "property": "point defect", "of": {"defect": "interstitial O"}, "method": {"name": "DD-RSH-CAM supercell at one k-point, with the atoms held where r²SCAN+rVV10 left them after a search in PBEsol, and corrected for its size", "program": "VASP 6.6.1, with our DFT code for the band gap and the permittivities, and pydefect 0.10.1 for the correction", "known_error": "This sort of defect wasn't checked systematically, but donors' levels deeper than 0.1 eV were 0.4 eV from measured ones on average, and anion vacancies' 0.2 eV."}, "notes": ["Charges from +2 to −2 were calculated, in a supercell of 84 atoms whose images lie 10.0 Å apart. There, at one mean-value k-point, away from Γ, VASP relaxed 20 defect structures with PBEsol, and then, with r²SCAN+rVV10, the best at each charge that the defect held. A relaxation stops, often at its first step in the second functional, once it is predicted to gain under 4 meV more in the first or 8 meV in the second, and that gain is counted. One that runs out of steps may have up to 50 meV left. The size correction (after Kumagai and Oba) uses a static permittivity of 6 to 48 by axis.", "Each charge's spin was chosen in PBEsol, at a k-point that splits degenerate levels, so a higher one may be the true one. Only its likeliest places were calculated, so a lower one may have been missed. Only the nearest neighbours are listed, so longer bonds may be left out.", "The remaining notes are on the crystal's structure and ground state.", "The measured crystal that matches it was made under high pressure, and may be only metastable at normal pressure.", "A real form can lie above another if it is made at high pressure or temperature. DFT can also misrank two forms, as r²SCAN puts rutile above anatase, and hcp Co above bcc.", "The gap in r²SCAN+rVV10 is typically 20 to 30% too narrow, by our tests."], "caution": "Some of these results are doubtful; see the notes after them.", "structure": {"cell": {"a": 6.261, "b": 3.537, "c": 7.043, "beta": 90.46}, "sites": [["V", "2e", 0.1953, 0.25, 0.4002], ["V", "2e", 0.742, 0.25, 0.2181], ["O", "2e", 0.0369, 0.25, 0.1983], ["O", "2e", 0.261, 0.25, 0.6958], ["O", "2e", 0.4397, 0.25, 0.3242], ["O", "2e", 0.6765, 0.25, 0.0038], ["O", "2e", 0.8542, 0.25, 0.5325]], "relaxed_in": "r²SCAN+rVV10", "starting_structure": "a measured one from the Crystallography Open Database"}, "values": {"host_band_gap_eV": 3.8, "transition_levels": [{"charges": "+1/0", "above_valence_band_eV": 2.91, "below_conduction_band_eV": 0.9}]}, "ground_state": {"method": "r²SCAN+rVV10", "program": "our DFT code", "energy_above_hull_meV_per_atom": 16, "magnetic_order": "none"}, "notes_on_the_results": {"notes": ["VASP then ran DD-RSH-CAM on five of the defect's structures and on the perfect cell, with the atoms held. Those are the states that were stable in r²SCAN or might become so, and the hybrid hasn't tested any other charge. The valence-band top is the perfect cell's highest level, moved by r²SCAN's step from its k-point to the true top, and the gap of 3.8 eV is DD-RSH-CAM's by our DFT code. DD-RSH-CAM's share of exact exchange falls from 100% at short range to 16% at long range, which is the inverse of the crystal's electronic permittivity, and is half way between at 0.3 Å. Where a band edge is made of d levels whose shell isn't full, DD-RSH-CAM's gap can be far too wide: by 1 to 3 eV in the monoxides from MnO to NiO (Liu et al., 2020, J. Phys.: Condens. Matter 32, 015502). In our tests it is 0.7 eV too wide in TiO₂, whose shell is empty, and in LiCoO₂, whose cobalt has no moment, it is 6.5 eV where HSE06 gives 4.2.", "As the Fermi level rises through the gap, the defect's charge goes from +1 to 0. (+1/0) lies 2.91 eV above the valence-band top and 0.90 eV below the conduction-band bottom. No negative state was found to be stable in the gap (though the crossing (0/−2) lies only 0.06 eV inside the conduction band).", "Counting from the valence-band top, the study from r²SCAN+rVV10's energies, in HSE06's gap of 2.9 eV, has (+2/+1) at 0.48 eV; (+1/0) at 2.00 eV. That puts (+2/+1) 2.41 eV and (+1/0) 0.89 eV below HSE06's conduction-band bottom.", "At a charge of 0, it has 1 O at 1.42 Å. At a charge of +1, with one unpaired electron and 84% of the atoms' spin on two O and one V, it has 1 O at 1.30 Å.", "At a charge of +2, DD-RSH-CAM leaves a force of 3.7 eV/Å, net of any in the perfect cell, on an atom of a localised state that misses being stable by 0.19 eV, so that state might gain up to some tenths of an eV by relaxing.", "The remaining notes are on the crystal's structure and ground state.", "The crystal lies 16 meV per atom above another structure of this formula, one from our own calculations in space group P4/n."]}, "run_times": {"this_property": ["Our DFT code, r²SCAN DFPT permittivity and Born charges with their ground state (14 atoms, 96 k-points, further k-points of its own for the field's response): 10 s on 16 vCPUs (AMD EPYC).", "Our DFT code, RPA@r²SCAN dielectric matrix at one q-point with its ground state (14 atoms, 4 k-points, 651 empty bands, 150 eV screening cutoff): 14 s on 16 vCPUs (AMD EPYC).", "Our DFT code, DD-RSH-CAM single point (14 atoms, 72 k-points): 51 s on 16 vCPUs (AMD EPYC).", "Our DFT code, DD-RSH-CAM's screened stand-in single point with band energies (14 atoms, 72 k-points, bands at 6 k-points): 1.8 min on 16 vCPUs (AMD EPYC).", "Our DFT code, r²SCAN single point, 2 runs (14 atoms): 8 s (60 k-points) and 17 s (252 k-points) on 4 vCPUs.", "Our DFT code, r²SCAN single point with band energies (14 atoms, 60 k-points, bands at 137 k-points): 7 s on 16 vCPUs (AMD EPYC).", "Our DFT code, r²SCAN single point with band energies, 4 runs (14 atoms): from 6 s (60 k-points, bands at 10 k-points) to 11 s (108 k-points, bands at 4 k-points) on 4 vCPUs, summing to 37 s.", "Our DFT code, HSE06 single point with band energies (14 atoms, 72 k-points, bands at 6 k-points): 93 s on 16 vCPUs (AMD EPYC).", "Our DFT code, r²SCAN DFPT Γ-point phonons, permittivity and Born charges with their ground state (14 atoms, 96 k-points, further k-points of its own for the field's response): 23 s on 16 vCPUs (AMD EPYC).", "pydefect, finite-size charge corrections, 22 runs: 2 to 4 s each on 4 vCPUs, summing to 58 s.", "Its runs, timed or not, include those on the perfect crystal, and the semilocal search for the defect's structures."]}}